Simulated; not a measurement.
{"subject": "A step of wet etching: the Si–C bond of SiF₃–CH₃, attacked in water by water, with 4 further water molecules", "context": "The cluster is a free molecule that stands for one site of a low-k organosilicate, with no lattice to hold it. The etchant is met in rinses and every aqueous bath. Clusters and etchants are crossed systematically, so this needn't be a workable etch, and one step's rate isn't a film's etch rate.", "cluster_smiles": "F[Si:1](F)(F)[CH3:2]", "etchant_smiles": "[OH2:3]", "numbered_atoms": "1 is the centre, 2 leaves it, and 3 or an atom like it attacks. Protons on N, O, S and halogens are free to move, so the names are of the starting forms.", "total_charge": 0, "method": {"search": "A learned potential (OrbMol-v2), with a correction for the solvent that we fitted to DFT, searched at random for the complexes, intermediates and saddles, with protons passing directly or by way of the other molecules. It kept only paths on which the named etchant breaks the named bond, though a water may bind the centre too, and which leave the cluster's other bonds whole. So an attack by another of the molecules, on another bond or on a capping group may be faster. Most of that search ran on a quicker network that we taught to copy the potential, which then refined the lowest. All structures are closed shells, so no path by way of radicals, or of the solid's own electrons and holes, was searched.", "structures_and_vibrations": "B3LYP-D4 in PySCF, in a C-PCM continuum of water with SMD's radii (but at least 2 Å for metals), then converged the lowest candidates, followed each saddle downhill to both its ends by relaxations in short steps, and gave the vibrations, by differences of its forces. Its basis is def2-SVP on H to F, and def2-TZVP on heavier atoms without the main groups' f functions, with diffuse functions on N, chalcogens and halogens. Every structure, vibration and energy here is from DFT or beyond. ", "energies": "Final energies are single points by PySCF, in the def2-TZVPD basis with density fitting, in SMD's continuum of water at 25 °C, with SMD18's radii for Br and I and at least 2 Å for each metal. Elements past Kr have def2's scalar-relativistic core potentials, and there is no other relativity, no spin–orbit coupling and no counterpoise correction. The second continuum is C-PCM, with 1.2 times the van der Waals radii (1.32 Å for H, and at least 2.4 Å for metals) and no surface tensions. The values in a vacuum are on the same structures. There most ions with two or more negative charges don't bind their last electrons, which only the basis holds in. CCSD(T) is a composite estimate of its basis limit in a vacuum, with ωB97M-V's solvation energy added: Hartree–Fock in quadruple zeta, MP2's correlation extrapolated from triple and quadruple zeta (both by PySCF), and Psi4's DLPNO-CCSD(T) less its local MP2 in triple zeta, with its normal cut-offs, but for a tight one on pairs and looser ones on triples. The bases are jun-cc-pV(n+d)Z for H, B to F and Al to Cl, cc-pwCVnZ for the d block, and aug-cc-pwCVnZ less its highest diffuse shell for the heavier p block, with core potentials from Cu on. The d block's outer cores and the heavier p block's d shells are correlated, and other cores are frozen. On 14 small reactions of ours, the local approximation was 0.014 eV (0.6% of their mean size) from canonical CCSD(T) on average, and at most 0.04 eV (3%), and bound every complex a little too weakly.", "charges_and_bond_orders": "Charges, Wiberg's bond orders (both in intrinsic atomic orbitals) and frontier levels are ωB97M-V's in SMD. Atoms are numbered by their lines in that point's own structure, and angles are in degrees.", "free_energies": "A free energy adds to each method's energy the zero-point and thermal terms of a rigid rotor and harmonic oscillator, with Grimme's free-rotor entropy for soft modes, at 1 mol/L. Each state is the lowest arrangement that was found for it, with no symmetry number or entropy of conformers, so values are for one bond. Changes of conformer and of hydrogen bonds, the moves of protons away from an intermediate's centre or within the reactants' and products' complexes, and a metal's uptake of water are all taken to be fast.", "barriers_and_rates": "The barrier is the largest rise in free energy along the path, from the separate reactants, their complex, or any intermediate that is reached before that rise's top. B3LYP-D4, with estimated thermal terms, judges which minima off the path are so reached. But where such a minimum seemed deep enough to raise the barrier, and its way in lay within about 30 kJ/mol of that top, ωB97M-V at 25 °C settles it for all methods. Every method's barrier is along the path that is lowest by ωB97M-V, which needn't be its own lowest. Rates are Eyring's, with no tunnelling or recrossing. The continuum is that of pure water at 25 °C at every temperature, which is a rough stand-in for a hot or concentrated bath, and its own entropy is counted in the energy. Bringing molecules together costs a gas's entropy here, so a barrier from the separate reactants probably grows too fast with temperature, by roughly 15 kJ/mol in 100 K, and these rates give no reliable activation energy."}, "known_errors": "These calculations missed their check against measurements, in every method. On 31 measured rates of molecules in water, ωB97M-V's barriers are 13 kJ/mol (17%) off on average, which is over a hundredfold in rate. It orders 49 of 53 clearly different pairs of molecules' rates rightly, but its differences are about as far off as the measured ones are large. Against 19 etch rates of Si, Ge and their compounds, each taken as one site's barrier, it's 27 kJ/mol (30%) off, and orders only 16 of 21 clear pairs rightly, so it doesn't predict selectivities. Its 22 activation energies are 30 kJ/mol (51%) too low on average. No molecule tested an oxidation, fluoride's attack on Si, or any bond of Si or Ge but Si–O, and nothing tested HfO₂, ZrO₂, a low-k film or any III–V compound but AlN. In our own tests, three new searches in place of the one, with an earlier and less thorough way of following them up, moved 102 barriers by 4 kJ/mol (6%) on average, 13 of them by over 10, and by at most 26. Converging and vibrating the structures again in a triple-zeta basis on every atom moved 21 smaller cases' barriers by 1.2 kJ/mol (1.4%) on average, and by at most 4. The forces leave out the grid's response. Adding it, on a finer grid, moved 34 structures' free energies by 0.3 kJ/mol on average (0.4% of a typical barrier), and by at most 3.", "separate_reactants": {"about": "The zero of every level is the cluster alone at 1 mol/L, and the etchant together with its waters at 11.1 mol/L, which is pure water's 55.3 shared among such clusters, each in the continuum.", "cluster": {"centre": "Si2", "centre's_charge": 2.04, "centre's_neighbours": [{"atoms": "Si2–C1", "group": "CH₃, which leaves", "length_ang": 1.815, "bond_order": 0.85, "charge": -0.97}, {"atoms": "Si2–F3", "group": "F", "length_ang": 1.599, "bond_order": 0.65, "charge": -0.57, "hydrogen_bonds_accepted": 0, "angle_from_the_leaving_atom": 113}, {"atoms": "Si2–F4", "group": "F", "length_ang": 1.599, "bond_order": 0.65, "charge": -0.57, "hydrogen_bonds_accepted": 0, "angle_from_the_leaving_atom": 113}, {"atoms": "Si2–F5", "group": "F", "length_ang": 1.599, "bond_order": 0.65, "charge": -0.57, "hydrogen_bonds_accepted": 0, "angle_from_the_leaving_atom": 113}], "highest_filled_eV": -12.514, "lowest_empty_eV": 0.85}, "etchant_with_its_waters": {"molecules": "5 H₂O", "highest_filled_eV": -11.423, "imaginary_modes_counted_as_real_per_cm": ["6i"]}}, "mechanism": "associative: the centre takes a new group, and the bond breaks afterwards", "lowest_path_found": [{"point": "the reactants' complex", "molecules": "SiCH₃F₃ + 5 H₂O", "free_energy_at_25_C_kJ_per_mol": {"ωB97M-V": 28.2, "PBE0-D3(BJ)": 28.8, "r²SCAN-D4": 25.4, "LC-ωPBE-D3(BJ)": 29.3, "CCSD(T)": 30.2, "ωB97M-V in C-PCM": 35.6}, "energy_without_thermal_terms_by_ωB97M-V_kJ_per_mol": -18.6, "centre": "Si2", "centre's_charge": 2.02, "centre's_neighbours": [{"atoms": "Si2–C5", "group": "CH₃, which leaves", "length_ang": 1.815, "bond_order": 0.85, "charge": -0.96}, {"atoms": "Si2–F1", "group": "F", "length_ang": 1.598, "bond_order": 0.65, "charge": -0.57, "hydrogen_bonds_accepted": 0, "angle_from_the_leaving_atom": 114}, {"atoms": "Si2–F3", "group": "F", "length_ang": 1.601, "bond_order": 0.65, "charge": -0.57, "hydrogen_bonds_accepted": 0, "angle_from_the_leaving_atom": 113}, {"atoms": "Si2–F4", "group": "F", "length_ang": 1.597, "bond_order": 0.66, "charge": -0.57, "hydrogen_bonds_accepted": 0, "angle_from_the_leaving_atom": 114}]}, {"point": "saddle 1", "what": "Between the two ends of its descents, Si2–O6 forms.", "unstable_mode_per_cm": "102i", "that_mode_mostly_changes": ["Si2–O6"], "free_energy_at_25_C_kJ_per_mol": {"ωB97M-V": 41.2, "PBE0-D3(BJ)": 44.4, "r²SCAN-D4": 38.9, "LC-ωPBE-D3(BJ)": 44.6, "CCSD(T)": 48.2, "ωB97M-V in C-PCM": 47.3}, "energy_without_thermal_terms_by_ωB97M-V_kJ_per_mol": -16.0, "centre": "Si2", "centre's_charge": 1.96, "centre's_neighbours": [{"atoms": "Si2–C5", "group": "CH₃, which leaves", "length_ang": 1.84, "bond_order": 0.83, "charge": -0.94}, {"atoms": "Si2–F1", "group": "F", "length_ang": 1.619, "bond_order": 0.62, "charge": -0.58, "hydrogen_bonds_accepted": 0, "angle_from_the_leaving_atom": 120}, {"atoms": "Si2–F3", "group": "F", "length_ang": 1.649, "bond_order": 0.58, "charge": -0.61, "hydrogen_bonds_accepted": 0, "angle_from_the_leaving_atom": 102}, {"atoms": "Si2–F4", "group": "F", "length_ang": 1.616, "bond_order": 0.63, "charge": -0.58, "hydrogen_bonds_accepted": 0, "angle_from_the_leaving_atom": 120}, {"atoms": "Si2–O6", "group": "OH₂", "length_ang": 2.195, "bond_order": 0.24, "charge": -0.71, "hydrogen_bonds_accepted": 1, "angle_from_the_leaving_atom": 87}]}, {"point": "intermediate 1", "what": "an adduct", "molecules": "SiCH₅OF₃ + 4 H₂O", "free_energy_at_25_C_kJ_per_mol": {"ωB97M-V": 32.0, "PBE0-D3(BJ)": 34.3, "r²SCAN-D4": 29.1, "LC-ωPBE-D3(BJ)": 33.7, "CCSD(T)": 38.3, "ωB97M-V in C-PCM": 37.5}, "energy_without_thermal_terms_by_ωB97M-V_kJ_per_mol": -26.9, "centre": "Si2", "centre's_charge": 1.93, "centre's_neighbours": [{"atoms": "Si2–C5", "group": "CH₃, which leaves", "length_ang": 1.853, "bond_order": 0.8, "charge": -0.94}, {"atoms": "Si2–F1", "group": "F", "length_ang": 1.637, "bond_order": 0.61, "charge": -0.6, "hydrogen_bonds_accepted": 0, "angle_from_the_leaving_atom": 124}, {"atoms": "Si2–F3", "group": "F", "length_ang": 1.648, "bond_order": 0.58, "charge": -0.58, "hydrogen_bonds_accepted": 1, "angle_from_the_leaving_atom": 120}, {"atoms": "Si2–F4", "group": "F", "length_ang": 1.685, "bond_order": 0.54, "charge": -0.64, "hydrogen_bonds_accepted": 0, "angle_from_the_leaving_atom": 97}, {"atoms": "Si2–O7", "group": "OH₂", "length_ang": 1.906, "bond_order": 0.41, "charge": -0.73, "hydrogen_bonds_accepted": 0, "angle_from_the_leaving_atom": 90}]}, {"point": "saddle 2", "what": "Between the two ends of its descents, H21 moves from O9 to O6.", "unstable_mode_per_cm": "213i", "that_mode_mostly_changes": ["O6–H21", "O9–H21"], "free_energy_at_25_C_kJ_per_mol": {"ωB97M-V": 36.7, "PBE0-D3(BJ)": 36.8, "r²SCAN-D4": 28.0, "LC-ωPBE-D3(BJ)": 35.7, "CCSD(T)": 45.5, "ωB97M-V in C-PCM": 45.0}, "energy_without_thermal_terms_by_ωB97M-V_kJ_per_mol": -15.6, "centre": "Si2", "centre's_charge": 1.93, "centre's_neighbours": [{"atoms": "Si2–C5", "group": "CH₃, which leaves", "length_ang": 1.859, "bond_order": 0.79, "charge": -0.94}, {"atoms": "Si2–F1", "group": "F", "length_ang": 1.646, "bond_order": 0.6, "charge": -0.6, "hydrogen_bonds_accepted": 0, "angle_from_the_leaving_atom": 120}, {"atoms": "Si2–F3", "group": "F", "length_ang": 1.736, "bond_order": 0.47, "charge": -0.63, "hydrogen_bonds_accepted": 1, "angle_from_the_leaving_atom": 93}, {"atoms": "Si2–F4", "group": "F", "length_ang": 1.707, "bond_order": 0.5, "charge": -0.66, "hydrogen_bonds_accepted": 0, "angle_from_the_leaving_atom": 96}, {"atoms": "Si2–O9", "group": "OH₂", "length_ang": 1.727, "bond_order": 0.59, "charge": -0.75, "hydrogen_bonds_accepted": 0, "angle_from_the_leaving_atom": 122}], "other_changing_bonds": [{"atoms": "O6–H21", "length_ang": 1.301, "bond_order": 0.34}, {"atoms": "O9–H21", "length_ang": 1.13, "bond_order": 0.49}]}, {"point": "intermediate 2", "what": "an adduct", "molecules": "SiCH₄OF₃⁻ + H₃O⁺ + 3 H₂O", "free_energy_at_25_C_kJ_per_mol": {"ωB97M-V": 35.7, "PBE0-D3(BJ)": 34.4, "r²SCAN-D4": 26.2, "LC-ωPBE-D3(BJ)": 34.7, "CCSD(T)": 48.0, "ωB97M-V in C-PCM": 47.7}, "energy_without_thermal_terms_by_ωB97M-V_kJ_per_mol": -26.2, "centre": "Si2", "centre's_charge": 1.9, "centre's_neighbours": [{"atoms": "Si2–C5", "group": "CH₃, which leaves", "length_ang": 1.864, "bond_order": 0.78, "charge": -0.94}, {"atoms": "Si2–F1", "group": "F", "length_ang": 1.726, "bond_order": 0.49, "charge": -0.66, "hydrogen_bonds_accepted": 0, "angle_from_the_leaving_atom": 94}, {"atoms": "Si2–F3", "group": "F", "length_ang": 1.67, "bond_order": 0.56, "charge": -0.58, "hydrogen_bonds_accepted": 1, "angle_from_the_leaving_atom": 119}, {"atoms": "Si2–F4", "group": "F", "length_ang": 1.747, "bond_order": 0.46, "charge": -0.63, "hydrogen_bonds_accepted": 1, "angle_from_the_leaving_atom": 93}, {"atoms": "Si2–O10", "group": "OH", "length_ang": 1.686, "bond_order": 0.69, "charge": -0.87, "hydrogen_bonds_accepted": 1, "angle_from_the_leaving_atom": 124}], "imaginary_modes_counted_as_real_per_cm": ["22i"]}, {"point": "saddle 3", "what": "Between the two ends of its descents, Si2–C5 breaks and H15 moves from O6 to C5.", "unstable_mode_per_cm": "1132i", "that_mode_mostly_changes": ["O6–H15", "C5–H15"], "free_energy_at_25_C_kJ_per_mol": {"ωB97M-V": 152.1, "PBE0-D3(BJ)": 148.2, "r²SCAN-D4": 131.9, "LC-ωPBE-D3(BJ)": 150.8, "CCSD(T)": 165.2, "ωB97M-V in C-PCM": 159.7}, "energy_without_thermal_terms_by_ωB97M-V_kJ_per_mol": 96.0, "centre": "Si2", "centre's_charge": 1.98, "centre's_neighbours": [{"atoms": "Si2–C5", "group": "CH₄, which leaves", "length_ang": 2.054, "bond_order": 0.42, "charge": -0.87}, {"atoms": "Si2–F1", "group": "F", "length_ang": 1.678, "bond_order": 0.53, "charge": -0.63, "hydrogen_bonds_accepted": 0, "angle_from_the_leaving_atom": 85}, {"atoms": "Si2–F3", "group": "F", "length_ang": 1.635, "bond_order": 0.6, "charge": -0.6, "hydrogen_bonds_accepted": 0, "angle_from_the_leaving_atom": 113}, {"atoms": "Si2–F4", "group": "F", "length_ang": 1.672, "bond_order": 0.53, "charge": -0.63, "hydrogen_bonds_accepted": 0, "angle_from_the_leaving_atom": 85}, {"atoms": "Si2–O7", "group": "OH", "length_ang": 1.652, "bond_order": 0.74, "charge": -0.89, "hydrogen_bonds_accepted": 1, "angle_from_the_leaving_atom": 131}], "other_changing_bonds": [{"atoms": "C5–H15", "length_ang": 1.306, "bond_order": 0.49}, {"atoms": "O6–H15", "length_ang": 1.363, "bond_order": 0.29}]}, {"point": "the products' complex", "molecules": "SiH₂O₂F₃⁻ + CH₄ + H₃O⁺ + 2 H₂O", "free_energy_at_25_C_kJ_per_mol": {"ωB97M-V": -58.5, "PBE0-D3(BJ)": -51.9, "r²SCAN-D4": -70.2, "LC-ωPBE-D3(BJ)": -56.2, "CCSD(T)": -50.7, "ωB97M-V in C-PCM": -46.7}, "energy_without_thermal_terms_by_ωB97M-V_kJ_per_mol": -120.6, "centre": "Si2", "centre's_charge": 2.01, "centre's_neighbours": [{"atoms": "Si2–C5", "group": "CH₄, which leaves", "length_ang": 4.123, "bond_order": 0, "charge": -0.67}, {"atoms": "Si2–F1", "group": "F", "length_ang": 1.701, "bond_order": 0.51, "charge": -0.65, "hydrogen_bonds_accepted": 0}, {"atoms": "Si2–F3", "group": "F", "length_ang": 1.637, "bond_order": 0.6, "charge": -0.6, "hydrogen_bonds_accepted": 0}, {"atoms": "Si2–F4", "group": "F", "length_ang": 1.705, "bond_order": 0.49, "charge": -0.63, "hydrogen_bonds_accepted": 1}, {"atoms": "Si2–O7", "group": "OH", "length_ang": 1.686, "bond_order": 0.66, "charge": -0.86, "hydrogen_bonds_accepted": 1}, {"atoms": "Si2–O9", "group": "OH", "length_ang": 1.674, "bond_order": 0.69, "charge": -0.89, "hydrogen_bonds_accepted": 1}]}], "barrier": {"at_25_C_kJ_per_mol": {"ωB97M-V": 152.1, "PBE0-D3(BJ)": 148.2, "r²SCAN-D4": 131.9, "LC-ωPBE-D3(BJ)": 150.8, "CCSD(T)": 165.2, "ωB97M-V in C-PCM": 159.7}, "range_over_the_methods_kJ_per_mol": 33.3, "that_range_as_percent_of_ωB97M-V's_barrier": 22, "by_ωB97M-V_it_runs": "from the separate reactants to saddle 3", "its_parts_by_ωB97M-V_kJ_per_mol": {"energy_in_a_vacuum": 136.9, "the_continuum": -40.9, "zero_point_energy": 2.6, "thermal_enthalpy": -3.9, "minus_T_times_entropy": 57.4}, "the_same_rise_by_the_structures'_B3LYP-D4_kJ_per_mol": 158.2}, "rates": [{"celsius": 25, "barrier_by_ωB97M-V_kJ_per_mol": 152.1, "log10_of_the_rate_per_second_in_pure_water": {"ωB97M-V": -13.8, "PBE0-D3(BJ)": -13.2, "r²SCAN-D4": -10.3, "LC-ωPBE-D3(BJ)": -13.6, "CCSD(T)": -16.2, "ωB97M-V in C-PCM": -15.2}}, {"celsius": 80, "barrier_by_ωB97M-V_kJ_per_mol": 162.8, "log10_of_the_rate_per_second_in_pure_water": {"ωB97M-V": -11.2, "PBE0-D3(BJ)": -10.6, "r²SCAN-D4": -8.2, "LC-ωPBE-D3(BJ)": -11.0, "CCSD(T)": -13.2, "ωB97M-V in C-PCM": -12.3}}, {"celsius": 160, "barrier_by_ωB97M-V_kJ_per_mol": 178.5, "log10_of_the_rate_per_second_in_pure_water": {"ωB97M-V": -8.6, "PBE0-D3(BJ)": -8.1, "r²SCAN-D4": -6.1, "LC-ωPBE-D3(BJ)": -8.4, "CCSD(T)": -10.1, "ωB97M-V in C-PCM": -9.5}}], "another_path": {"mechanism": "associative: the centre takes a new group, and the bond breaks afterwards", "points": ["the reactants' complex", "saddle 1", "intermediate 1", {"point": "saddle 4", "what": "Between the two ends of its descents, Si2–C5 breaks, H14 moves from O8 to O6, H15 moves from O6 to C5 and H19 moves from O7 to O8.", "unstable_mode_per_cm": "1165i", "that_mode_mostly_changes": ["O6–H15", "C5–H15"], "free_energy_at_25_C_kJ_per_mol": {"ωB97M-V": 154.5, "PBE0-D3(BJ)": 150.2, "r²SCAN-D4": 134.2, "LC-ωPBE-D3(BJ)": 153.0, "CCSD(T)": 168.3, "ωB97M-V in C-PCM": 163.3}, "energy_without_thermal_terms_by_ωB97M-V_kJ_per_mol": 97.9, "centre": "Si2", "centre's_charge": 1.98, "centre's_neighbours": [{"atoms": "Si2–C5", "group": "CH₄, which leaves", "length_ang": 2.05, "bond_order": 0.43, "charge": -0.87}, {"atoms": "Si2–F1", "group": "F", "length_ang": 1.681, "bond_order": 0.53, "charge": -0.64, "hydrogen_bonds_accepted": 0, "angle_from_the_leaving_atom": 85}, {"atoms": "Si2–F3", "group": "F", "length_ang": 1.637, "bond_order": 0.6, "charge": -0.6, "hydrogen_bonds_accepted": 0, "angle_from_the_leaving_atom": 114}, {"atoms": "Si2–F4", "group": "F", "length_ang": 1.675, "bond_order": 0.53, "charge": -0.64, "hydrogen_bonds_accepted": 0, "angle_from_the_leaving_atom": 85}, {"atoms": "Si2–O7", "group": "OH", "length_ang": 1.649, "bond_order": 0.75, "charge": -0.9, "hydrogen_bonds_accepted": 1, "angle_from_the_leaving_atom": 130}], "other_changing_bonds": [{"atoms": "C5–H15", "length_ang": 1.313, "bond_order": 0.48}, {"atoms": "O6–H15", "length_ang": 1.353, "bond_order": 0.3}]}, "the products' complex"], "barrier_at_25_C_kJ_per_mol": {"ωB97M-V": 154.5, "PBE0-D3(BJ)": 150.2, "r²SCAN-D4": 134.2, "LC-ωPBE-D3(BJ)": 153.0, "CCSD(T)": 168.3, "ωB97M-V in C-PCM": 163.3}}, "net_reaction": {"about": "That bond's reaction with the neutral reagent, between separate molecules in the continuum with no explicit water, each at 1 mol/L but for water, which is pure. Against eight measured equilibria, ωB97M-V's net reactions are 28 kJ/mol (109%) too favourable for the four in which HF replaces a borate's OH, and 6 (47%) off on average for the rest.", "smiles": "C[Si](F)(F)F + O >> C + O[Si](F)(F)F", "free_energy_at_25_C_kJ_per_mol": {"ωB97M-V": -81.3, "PBE0-D3(BJ)": -76.2, "r²SCAN-D4": -86.6, "LC-ωPBE-D3(BJ)": -76.2, "CCSD(T)": -84.9, "ωB97M-V in C-PCM": -90.8}, "energy_without_thermal_terms_by_ωB97M-V_kJ_per_mol": -70.7}, "other_saddles_or_held_points": {"about": "These are the structures' own B3LYP-D4 energies, with no thermal terms, above the reactants' complex. None is on the paths above.", "list": [{"between": ["intermediate 1", "an adduct"], "is_a_saddle": true, "energy_kJ_per_mol": 37.5, "changing_bonds_ang": ["Si–O 2.41"]}, {"between": ["the products' complex", "an adduct"], "is_a_saddle": true, "energy_kJ_per_mol": 146.3, "changing_bonds_ang": ["Si–C 2.13", "C–H 1.39", "O–H 1.26"]}]}, "starts_in_the_search": 8932, "series": ["Si–CH₃, with OH or F on the centre, in which what changes is the number of F groups on the centre", "SiF₃ bound to an organic group, in which what changes is the group that leaves", "SiF₃ bound to a bridging C, in which what changes is the group that leaves", "SiF₃–CH₃ with each etchant"], "structures_ang": {"the separate cluster": ["C -0.373 -0.771 -0.523", "Si 0.302 0.623 0.422", "F 0.434 0.323 1.987", "F 1.766 1.061 -0.048", "F -0.587 1.948 0.321", "H 0.281 -1.651 -0.417", "H -0.444 -0.506 -1.590", "H -1.378 -1.027 -0.152"], "the reactants' complex": ["F -1.678 -2.086 -0.902", "Si -2.177 -0.666 -0.364", "F -3.554 -0.980 0.391", "F -1.158 -0.256 0.795", "C -2.362 0.590 -1.661", "O 1.525 -0.772 2.619", "O 1.107 -0.516 -1.717", "O 0.872 2.020 -0.749", "O 1.331 1.862 1.936", "O 1.495 -2.264 0.336", "H -2.661 1.550 -1.210", "H -1.413 0.727 -2.198", "H -3.139 0.278 -2.377", "H 2.358 -0.980 3.069", "H 1.398 0.910 2.206", "H 1.344 -1.640 -0.421", "H 1.862 -0.513 -2.323", "H 1.043 0.415 -1.379", "H -0.044 2.308 -0.878", "H 0.995 1.981 0.235", "H 0.602 2.223 2.463", "H 1.524 -1.333 1.802", "H 0.730 -2.860 0.326"], "saddle 1": ["F -0.011 -1.336 -0.705", "Si 0.573 -1.894 0.697", "F 0.681 -3.463 0.200", "F 2.165 -1.687 0.885", "C -0.530 -2.022 2.164", "O 0.627 0.265 1.083", "O -1.613 2.261 -1.852", "O -1.693 1.427 0.726", "O 2.240 1.452 -0.878", "O 0.446 0.745 -2.835", "H -1.441 -1.425 2.003", "H -0.026 -1.621 3.057", "H -0.816 -3.066 2.353", "H 0.207 -0.153 -2.556", "H 0.940 0.495 1.973", "H -2.412 2.078 -2.370", "H -1.726 1.719 -0.224", "H -2.407 0.778 0.820", "H -0.272 0.717 0.974", "H 1.741 1.049 -0.133", "H 3.073 0.959 -0.916", "H 1.155 1.005 -2.195", "H -0.899 1.716 -2.271"], "intermediate 1": ["F 0.037 -1.548 2.464", "Si 0.697 -0.145 1.938", "F -0.381 0.939 1.319", "F 0.528 0.528 3.474", "C 2.518 0.147 1.761", "O -1.651 -1.975 -0.543", "O 0.676 -1.006 0.238", "O -0.985 1.273 -2.809", "O -2.468 0.650 -0.557", "O 1.402 0.408 -1.835", "H 3.048 -0.806 1.928", "H 2.889 0.879 2.490", "H 2.774 0.485 0.746", "H -2.098 -2.512 0.129", "H -2.137 -1.117 -0.557", "H 0.980 -0.448 -0.551", "H -0.194 -1.435 -0.034", "H -1.286 0.716 -3.543", "H -1.596 1.068 -2.063", "H -3.337 1.035 -0.368", "H -1.889 0.917 0.181", "H 1.914 1.191 -1.581", "H 0.559 0.758 -2.227"], "saddle 2": ["F -0.850 2.306 1.121", "Si -0.377 0.798 1.578", "F -1.909 0.200 1.022", "F 1.199 1.390 1.865", "C -0.684 0.214 3.316", "O -0.706 -1.412 -1.480", "O -2.934 0.117 -1.511", "O 1.461 -0.963 -3.014", "O 0.321 -0.222 0.370", "O 2.761 -0.097 -0.650", "H -1.679 0.537 3.660", "H 0.075 0.569 4.028", "H -0.683 -0.889 3.332", "H -0.018 -1.254 -2.182", "H -1.514 -0.887 -1.718", "H -2.883 0.973 -1.965", "H -2.681 0.305 -0.582", "H 1.411 -0.235 -3.653", "H 2.006 -0.617 -2.273", "H 1.285 -0.124 0.119", "H -0.210 -0.789 -0.451", "H 3.425 -0.698 -0.273", "H 3.184 0.777 -0.656"], "intermediate 2": ["F 1.170 -2.504 0.815", "Si 0.828 -0.842 1.127", "F -0.780 -1.186 0.834", "F 0.343 0.831 1.264", "C 1.451 -0.922 2.882", "O 1.091 1.275 -2.190", "O -1.449 1.154 -2.063", "O -1.793 2.100 0.293", "O -1.955 -1.346 -1.664", "O 1.781 -0.384 -0.186", "H 2.352 -1.550 2.955", "H 0.678 -1.394 3.513", "H 1.668 0.069 3.303", "H 1.423 2.169 -2.013", "H -1.486 -1.954 -2.257", "H 2.238 -1.131 -0.601", "H -1.657 0.155 -1.979", "H -1.666 1.559 -1.142", "H -1.056 1.626 0.746", "H -2.605 1.794 0.726", "H -1.539 -1.467 -0.786", "H -0.420 1.231 -2.156", "H 1.385 0.718 -1.420"], "saddle 3": ["F -0.895 -1.432 1.140", "Si 0.753 -1.114 1.157", "F 1.070 -2.539 1.893", "F 2.329 -0.594 1.361", "C 0.272 0.394 2.465", "O 0.035 1.802 0.265", "O 0.907 -1.108 -0.488", "O -1.353 -1.442 -2.007", "O -2.180 1.012 -0.996", "O 2.041 1.192 -1.469", "H 1.004 1.131 2.821", "H -0.764 0.673 2.700", "H 0.458 -0.491 3.109", "H 0.771 1.732 -0.399", "H 0.223 0.886 1.256", "H 0.089 -1.285 -1.010", "H -1.953 0.153 -1.423", "H -1.924 -2.196 -1.786", "H -1.201 -1.510 -2.963", "H -0.800 1.552 -0.229", "H -2.474 1.587 -1.718", "H 1.829 1.333 -2.404", "H 1.765 0.265 -1.276"], "the products' complex": ["F 1.450 2.388 0.649", "Si 1.596 1.071 -0.418", "F 2.791 1.863 -1.207", "F 1.764 -0.218 -1.522", "C -1.646 1.070 2.131", "O 0.038 -2.021 0.969", "O -0.001 1.252 -0.926", "O -1.316 -0.996 -0.941", "O 1.955 0.011 0.827", "O 0.082 -1.896 -2.896", "H -0.618 0.738 2.334", "H -2.146 0.332 1.489", "H -2.196 1.171 3.077", "H -0.391 -1.983 1.838", "H -0.899 -1.429 -1.772", "H -0.476 1.970 -0.480", "H -1.617 2.042 1.616", "H -0.914 -0.062 -0.939", "H -0.866 -1.464 -0.136", "H 1.982 0.430 1.701", "H 0.772 -1.361 1.010", "H -0.169 -1.591 -3.783", "H 0.825 -1.319 -2.620"], "saddle 4": ["F -1.009 -1.392 1.048", "Si 0.648 -1.190 1.241", "F 0.753 -2.567 2.120", "F 2.229 -0.780 1.611", "C 0.145 0.458 2.351", "O 0.190 1.676 0.033", "O 0.996 -1.329 -0.365", "O 2.282 0.832 -1.444", "O -0.977 -1.394 -2.199", "O -2.077 1.011 -1.326", "H 0.897 1.166 2.723", "H -0.882 0.838 2.444", "H 0.174 -0.375 3.085", "H 0.954 1.495 -0.580", "H 0.235 0.845 1.100", "H 0.230 -1.437 -0.990", "H -1.625 -2.110 -2.113", "H 2.168 0.865 -2.406", "H 1.976 -0.067 -1.176", "H -0.636 1.473 -0.480", "H -1.465 -0.576 -1.951", "H -2.834 0.911 -0.726", "H -2.371 1.645 -2.000"]}, "run_times": ["search by a learned potential (OrbMol-v2) plus a model of solvation, 2 runs (15 to 23 atoms): 538 to 1,717 s each on 16 vCPUs (AMD EPYC).", "convergence of saddles, with the descents to their ends, by B3LYP-D4 in C-PCM water, in PySCF, 6 runs (23 atoms): 295 to 669 s each on 8 vCPUs (Intel Xeon).", "relaxation of the lowest candidates by B3LYP-D4 in C-PCM water, in PySCF, 4 runs (23 atoms): 297 to 473 s each on 8 vCPUs (AMD EPYC, Intel Xeon).", "vibrations by B3LYP-D4 in C-PCM water, in PySCF, 8 runs (23 atoms): 403 to 480 s each on 16 vCPUs (AMD EPYC).", "def2-TZVPD single points in PySCF, in four functionals in SMD water, and in ωB97M-V also in C-PCM and a vacuum, 14 runs (3 to 23 atoms): 18 to 720 s each on 4 vCPUs (AMD EPYC, Intel Xeon).", "search by a learned potential (OrbMol-v2) plus a model of solvation, 4 runs (3 to 8 atoms): 10 to 93 s each on 4 vCPUs (AMD EPYC).", "relaxation of the lowest candidates by B3LYP-D4 in C-PCM water, in PySCF, 5 runs (3 to 15 atoms): 16 to 165 s each on 4 vCPUs (AMD EPYC).", "vibrations by B3LYP-D4 in C-PCM water, in PySCF, 5 runs (3 to 15 atoms): 7 to 242 s each on 4 vCPUs (AMD EPYC)."]}